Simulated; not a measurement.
{"formula": "NbCo2Zn", "space_group": "Fm-3m", "property": "relaxed structure and formation energy", "method": {"name": "r²SCAN", "program": "dft", "known_error": "On magnetic metals in our tests, it missed measured formation enthalpies by 0.08 eV per atom and volumes by 2% on average. Its competing phases and elements may have used one too. Put on one zero, their energies agreed within 0.13 meV per atom in nine of ten, but about one magnetic run in fifty ended in another state."}, "notes": ["A learned potential took the relaxation's first steps, and DFT finished it. No distortion of lower symmetry was looked for, except any that an order of spins or orbitals brings, so the crystal may be unstable against one.", "The hull is built from a list of measured and predicted phases of these elements, in the same method. Most of those were relaxed by a learned potential and then loosely by DFT, which in a few left the potential's cell as it was.", "In our tests the cohesive energies of 22 transition metals missed by 0.4 eV per atom on average, and a compound carries its elements' errors in proportion.", "The states at the Fermi level are averaged over about 0.1 eV.", "The formation energy is relative to bcc Nb, ferromagnetic fcc Co (lower in r²SCAN than its usual form) and hcp Zn.", "Our list of phases has no other structure of this formula, so none was compared.", "The relaxed crystal is itself among the listed phases, one from the Materials Project.", "r²SCAN puts the magnetic metals Cr, Fe and Co too low in energy beside many of their compounds, so one that has been made can seem unstable, most of all where that element is among its competing phases. In our tests, the formation energies of CoSb, Co₂P, Zr₂Co, HfCo₂, FeGe, FeSi and Cr₃Si lay about 0.1 to 0.2 eV per atom above measured ones, but those of Pt's alloys with Cr or Fe (CrPt₃, FePt, FePt₃ and Fe₃Pt) lay about as far below.", "r²SCAN can give a metal moments that are too large, or that the real one lacks, and can choose the wrong order."], "caution": "Some of these results are doubtful; see the notes after them.", "values": {"formation_energy_eV_per_atom": -0.182, "energy_above_hull_meV_per_atom": 0, "cohesive_energy_eV_per_atom": 4.52, "band_gap_eV": 0.0, "states_at_fermi_level_per_eV_per_atom": 0.3, "unenhanced_sommerfeld_coefficient_mJ_per_K2_per_mol_of_atoms": 0.7, "density_g_per_cm3": 8.82, "volume_Å3_per_atom": 12.99, "magnetic_order": "antiferromagnetic", "kind_of_order_is_decided_in_this_method": true, "net_moment_μB_per_formula_unit": 0.0, "dimensions_of_bonding": 3, "is_polar": false, "nearest_neighbours_Å": {"Co–Zn": 2.57, "Nb–Co": 2.57}, "neighbours": {"Nb": "8 Co at 2.57 Å and 6 Zn at 2.96 Å", "Co": "4 Zn at 2.57 Å, 4 Nb at 2.57 Å and 6 Co at 2.96 Å", "Zn": "8 Co at 2.57 Å and 6 Nb at 2.96 Å"}, "lowest_mixture_of_other_formulas": [{"formula": "NbZn2", "space_group": "P6_3/mmc", "share_of_atoms": 0.375, "formation_energy_eV_per_atom": -0.232, "structure_is_from": "the Materials Project"}, {"formula": "Co", "share_of_atoms": 0.375}, {"formula": "NbCo", "space_group": "Pm-3m", "share_of_atoms": 0.25, "formation_energy_eV_per_atom": -0.127, "structure_is_from": "the Materials Project"}], "energy_above_that_mixture_meV_per_atom": -63}, "structure": {"cell": {"a": 5.924}, "sites": [["Nb", "4a", 0, 0, 0], ["Co", "8c", 0.25, 0.25, 0.25], ["Zn", "4b", 0.5, 0.5, 0.5]], "relaxed_in": "r²SCAN", "before_relaxation": {"source": "a calculated one from the Open Quantum Materials Database", "space_group": "Fm-3m", "cell": {"a": 5.918}, "sites": [["Nb", "4a", 0, 0, 0], ["Co", "8c", 0.25, 0.25, 0.25], ["Zn", "4b", 0.5, 0.5, 0.5]]}}, "notes_on_the_results": {"notes": ["In its magnetic order, a distortion strains the crystal by up to 2.6%, which is averaged out in the structure that is given.", "Its electrons could fill whole bands, but these overlap the next by at least 1.86 eV."]}, "run_times": {"relaxation_and_ground_state": ["The learned potential PET-OMat, first guess at the structure, which DFT may not use (4 atoms): 10 s on 4 vCPUs (AMD EPYC).", "r²SCAN single point, 10 runs: from 4 s (4 atoms, 1,024 k-points, light settings) to 22 s (8 atoms, 864 k-points, spin-polarised) on 4 vCPUs (AMD EPYC), summing to 1.8 min.", "r²SCAN relaxation, 2 runs (4 atoms, 9×9×9 k-mesh, spin-polarised, 5 steps): 9 to 11 s each on 4 vCPUs (AMD EPYC).", "r²SCAN relaxation, 3 runs (spin-polarised): from 7 s (4 atoms, 16×16×16 k-mesh, 4 steps) to 12 s (8 atoms, 392 k-points, 6 steps) on 16 vCPUs (AMD EPYC), summing to 28 s.", "r²SCAN single point (4 atoms, 1,024 k-points, spin-polarised, light settings): 12 s on 4 vCPUs (AMD EPYC).", "r²SCAN single point with band energies (8 atoms, 864 k-points, bands at 207 k-points, spin-polarised): 17 s on 16 vCPUs (AMD EPYC).", "Together these used 22 vCPU-minutes."]}}